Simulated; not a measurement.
{"formula": "Ca3Pd4Bi2", "space_group": "C2/m", "property": "optical response and colour of a metal", "method": {"name": "r²SCAN", "program": "dft", "known_error": "In our tests on 21 metals, its reflectance near 633 nm missed the measured one by 4 percentage points in the median, but by 19 to 28 in copper, TiN and AuAl₂, and in an earlier test by 38 in VN."}, "notes": ["The spectrum is that of independent particles, without local fields or spin–orbit coupling. The free electrons' damping isn't calculated, but taken as 0.1 eV. The transitions between bands are smeared by 0.1 eV, and their lifetimes, which would smooth peaks and dips, are left out.", "A reflectance is a flat surface's at normal incidence, and the colour is that of its mirror reflection in daylight. They and ε are means over polarisations. The film is free-standing and has that mean ε, and the sunlight is AM1.5G. The sphere is far smaller than the wavelength, and a value for a range is a mean over photon energy.", "The lowest plasmon is taken as the first energy at which ε₁ rises through zero with an ε₂ under 2, or under 5 if that zero is sharp. The strongest peak of energy loss can lie far higher. Over 8 eV ε₁ often grazes zero, so the plasmon can be many eV wide, and another zero could have counted. Its energy hasn't been tested against measurement."], "values": {"unscreened_plasma_energy_of_free_electrons_eV": 2.96, "least_unscreened_plasma_energy_over_polarisations_eV": 0.79, "polarisation_of_plasmon_and_onset": "in the direction in which the crystal conducts best", "lowest_plasmon_eV": 10.71, "interband_onset_eV": null, "reflectance_percent": {"450 nm": 41, "550 nm": 50, "633 nm": 53, "650 nm": 53}, "permittivity_at_633_nm": {"ε1": -1.8, "ε2": 17}, "interband_ε2": {"0.5 eV": 18, "0.75 eV": 26, "1 eV": 25, "1.25 eV": 26, "1.5 eV": 25, "2 eV": 16, "3 eV": 9.4, "5 eV": 6.3}, "plasmonic_quality_−ε1/ε2_at_633_nm": 0.1, "colour_CIELAB": {"L*": 76, "a*": 1, "b*": 10, "C*": 10}, "sunlight_absorbed_by_an_opaque_piece_percent": 47, "daylight_through_a_10_nm_film_percent": 33, "width_of_hyperbolic_range_eV": 0.32, "absorption_of_a_small_sphere_in_water_um2_per_um3": {"400 to 700 nm": 21, "700 to 1350 nm": 5.2}, "mean_interband_ε2_from_800_to_2500_nm": 25}, "structure": {"cell": {"a": 10.243, "b": 4.655, "c": 8.961, "beta": 95.24}, "sites": [["Ca", "2a", 0, 0, 0], ["Ca", "4i", 0.3696, 0, 0.6104], ["Pd", "4i", 0.0803, 0, 0.626], ["Pd", "4i", 0.2661, 0, 0.912], ["Bi", "4i", 0.3299, 0, 0.2216]], "relaxed_in": "r²SCAN", "starting_structure": "a calculated one from the Alexandria database"}, "ground_state": {"method": "r²SCAN", "program": "dft", "energy_above_hull_meV_per_atom": 78, "magnetic_order": "none"}, "notes_on_the_results": {"notes": ["The free electrons' plasma energy is 2.96 eV (4.4 along b, 2.5 at 29° from c and 0.8 at 23° from a). The plasmon is given for light polarised in the direction in which the crystal conducts best. That polarisation's ε₁ first rises through zero at 2.63 eV, but with an ε₂ of 9.3 that is too damped to count as a plasmon. The lowest zero that is sharp, or has little loss, is the plasmon at 10.71 eV.", "Up to 8 eV, the mean ε₂ of the transitions between bands has a local peak of 27 at 0.8 eV. For light polarised in the direction in which the crystal conducts best, the ε₂ of the transitions between bands is already over 1 at 0.3 eV, the lowest energy that is looked at, so no onset is given. A clear window, in which it stays under 1 just above the plasmon, is looked for only where the plasmon lies under 5 eV.", "At 633 nm, by axis, ε is −3.8 + 15i along b, −2.5 + 19i at 10° from c and 0.97 + 16i nearly perpendicular to the bc plane. Depending on the polarisation, the reflectance runs from 49 to 56%, a contrast of 6 points by the unrounded values.", "The absorption of a small sphere of it in water has no strong, clear peak between 0.5 and 5 eV, but rises to 66 μm² per μm³ by 5 eV. The sphere's plasmon needs ε₁ near −3.5 and a small ε₂.", "From 0.3 eV, the lowest energy that is looked at, to 0.62 eV the crystal is hyperbolic: ε₁ is negative for one polarisation and positive for another, and in both larger in size than ε₂. The loss matters least at 0.48 eV, where ε is −70 + 52i along b and 22 + 4.1i at 6° from a. Its upper end is set by the negative ε₁, and just beyond it ε is −32 + 33i along b."]}, "run_times": {"this_property": ["r²SCAN single point with independent-particle optics (9 atoms, 300 k-points, 162 bands, k·p interpolation between the k-points): 3.4 min on 4 vCPUs (AMD EPYC)."]}}